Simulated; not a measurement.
{"formula": "Sr2PuVO6", "space_group": "P2_1/c", "property": "orbital make-up of the electronic states", "method": {"name": "r²SCAN+U (U = 1 eV on Pu and 1 eV on V), with Löwdin's projections of the states", "program": "dft", "known_error": "We haven't tested it with a U on an f shell, and without a U another choice of orbitals often changes a share by 10 to 60% of itself, and typically moves a centre by 0.1 eV, or by 0.3 for an early metal's d and 0.7 for a metal's p."}, "notes": ["The DFT code projects the states on free atoms' orbitals, made orthogonal by Löwdin's method, and our own script averages over energy, so counts and shares are approximate.", "A shell's centre is the mean energy of the middle 80% of its filled states, over all its element's atoms, and its marks are the means around their 10% and 90% points. Its count includes its share of the bonds, so a formally empty shell has one too.", "What a shell has below the lowest energy that is counted, as in the 2s bands of N, O and F, is left out, so its count can be short.", "Energies are from the valence-band top, and states are counted down to −12 eV. A shell may have gaps between its marks, so its centre is a mean and needn't be a level. Weight in a distant band can pull a mark far out, and the centre too.", "The U lowers the filled states of the shell that it acts on and raises the empty ones, so these figures depend on its size.", "In reality the 5f states of Pu are much changed by spin–orbit coupling and by correlation, which are left out, so their figures are only a rough guide.", "The shares of the highest filled and the lowest empty state are means over any states that are degenerate with them. Those within 0.3 eV can differ, since a flatter band nearby can outweigh that state.", "The rest of the states lies in shells that aren't named, such as most elements' outer s, or in no orbital, as between the atoms. Most metals' empty p shells aren't projected on, so their neighbours' counts and shares take in part of that weight.", "The empty d shell of Sr is projected on for the shares, and not for the counts.", "The d shells of Sr and Pu are wide enough to take in part of the neighbours' states, so their weight in the filled states can be too high.", "The remaining notes are on the crystal's structure and ground state.", "In our tests on oxides, the gap in r²SCAN with a U missed measured ones by 0.5 eV on average, and was about as often too wide as too narrow.", "r²SCAN+U can choose the wrong magnetic order, or give one to a crystal that really has none."], "caution": "The crystal's structure or ground state is in some doubt; see the notes after the results.", "values": {"filled_shells": {"Pu 6d": {"electrons_per_atom": 1.5, "centre_eV": -4.04, "lower_mark_eV": -5.2, "upper_mark_eV": -2.6}, "Pu 5f": {"electrons_per_atom": 4.9, "centre_eV": -1.56, "lower_mark_eV": -3.7, "upper_mark_eV": -0.5}, "V 3d": {"electrons_per_atom": 2.9, "centre_eV": -3.46, "lower_mark_eV": -5.1, "upper_mark_eV": -0.2}, "O 2p": {"electrons_per_atom": 5.0, "centre_eV": -3.31, "lower_mark_eV": -4.9, "upper_mark_eV": -1.8}}, "shares_within_0.3_eV_of_the_valence_band_top_percent": {"V 3d": 55, "O 2p": 24, "Pu 5f": 15, "Sr 4d": 2, "Pu 6d": 2, "the rest": 2}, "shares_within_0.3_eV_of_the_conduction_band_bottom_percent": {"V 3d": 63, "Pu 5f": 19, "O 2p": 10, "Pu 6d": 4, "Sr 4d": 2, "the rest": 2}, "shares_of_the_highest_filled_state_percent": {"V 3d": 55, "O 2p": 24, "Pu 5f": 14, "Sr 4d": 4, "the rest": 3}, "shares_of_the_lowest_empty_state_percent": {"V 3d": 81, "Pu 6d": 10, "O 2p": 6, "Sr 4d": 2, "the rest": 1}, "other_spins_edge_below_the_valence_band_top_eV": 1.59, "other_spins_edge_above_the_conduction_band_bottom_eV": 0.94, "top_and_bottom_have_opposite_spins": false}, "structure": {"cell": {"a": 5.724, "b": 5.809, "c": 10.041, "beta": 125.36}, "sites": [["Sr", "4e", 0.2428, 0.0328, 0.7503], ["Pu", "2a", 0, 0, 0], ["V", "2d", 0.5, 0, 0.5], ["O", "4e", 0.2034, 0.1922, 0.4642], ["O", "4e", 0.2591, 0.7269, 0.4618], ["O", "4e", 0.3328, 0.0155, 0.2626]], "relaxed_in": "r²SCAN+U (U = 1 eV on Pu and 1 eV on V)", "starting_structure": "a calculated one from the Alexandria database"}, "ground_state": {"method": "r²SCAN+U", "program": "dft", "energy_above_hull_meV_per_atom": 72, "magnetic_order": "ferromagnetic"}, "notes_on_the_results": {"notes": ["The remaining notes are on the crystal's structure and ground state.", "The ground state's moments on plutonium are the spins alone, without the orbital moments that spin–orbit coupling brings. The real moments on plutonium, and their order, may be quite different, or they may vanish.", "The gap depends on the magnetic order: on the k-points of the final runs in r²SCAN+U, an order with opposed spins at +10.4 meV per Pu or V atom has a gap about 0.3 eV wider than the given order's.", "The electrons with a U may settle in several states, and this is the lowest that a search found in this cell."]}, "run_times": {"this_property": ["r²SCAN+U single point with density of states, 2 runs (20 atoms, 100 k-points, 700-point k-mesh for the density of states, spin-polarised): 2.4 to 3.1 min each on 16 vCPUs (Intel Xeon).", "Of these, the runs added for the analysis of the shells (methods run: r²SCAN+U) used 50 vCPU-minutes.", "Of these, the runs added for the analysis of the band edges (methods run: r²SCAN+U) used 39 vCPU-minutes.", "A calculation may also rest on runs that weren't added for it."]}}